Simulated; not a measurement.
{"film": "amorphous In–Zn oxide (In:Zn = 5:1)", "defect": "one added H", "method": "Plane-wave PAW DFT in VASP 6.6.1, with the potentials In_d, Ga_d_GW, Zn, O and H, at 450 eV, in a periodic amorphous cell of about 72 metal atoms, made self-consistent at the one k-point (¼, ¼, ¼). Each run begins with a rough one in PBEsol, which in a charged cell gives a BRMIX warning, as it starts from neutral atoms. Every run is a single point at a structure that r²SCAN relaxed in our DFT code, in a cell that a learned potential had quenched. A defect's structure is a minimum from a search about one site. It needn't be the lowest there, nor its charge the stable one. The cell has one defect for about 100 O, and a uniform background cancels any charge. Its O are matched to the perfect film's by the least movement, which also names any vacant site, and a distance from the defect is from the nearest of that site and its H. r²SCAN and LAK are meta-GGAs, and HSE06 is a screened hybrid. A shift is a core electron's binding energy, as XPS sees it, less its element's mean in the perfect cell. An initial-state shift has no hole, and is that of the depth of r²SCAN's 1s level, for the metals too. A shift with the hole comes from the cost in total energy of taking an electron from one atom's O 1s, In 3d, Ga 2p or Zn 2p shell and out of the cell, while the valence electrons relax, without spin, and the atoms and the other core electrons are held. That cost less the 1s level's depth is set against its mean over eight O, or two atoms of that metal, drawn at random from the perfect cell, and the difference is added to the initial-state shift. A defect's cell is aligned with the perfect one on the levels of the half of the atoms that lie furthest from the defect. The atoms described are any hydroxyl's O, the nearest metal to any H on metal and, where electrons are trapped, the nearby metal or pair of metals whose spheres gain most s electrons in r²SCAN. Beside an H, those must also match the metals that hold the electrons in our DFT code. If that leaves no O or no metal, the most changed one is added, which is that within 4 Å whose 1s level the defect moves most, up or down. In, Ga and Zn count as bonded to O within 2.65, 2.35 and 2.5 Å, and to H within 2.45, 2.2 and 2.25, and H to O within 1.3.", "film's_making": "The film is modelled by 7 cubic, periodic and stoichiometric cells of 174 atoms, with no surface and no hydrogen of their own. A learned potential cooled each from a melt, at 30 K/ps from 1,900 to 700 K, at no pressure. Most compositions were cooled more slowly, but those like this one then tend to crystallise. 1 more of this film's cells was dropped for beginning to crystallise. r²SCAN relaxed the cells to zero pressure, though a cube keeps a shear stress of about 1 GPa, and aged them: it put a vacancy (neutral, and +2) or a proton at each O, or a hydride beside each metal atom, relaxed, undid that and relaxed again, and kept any form that was over 0.04 eV lower with no O–O or metal–metal bond. A wider search can still find lower ones. A sputtered or ALD film isn't made so, and its structure may differ.", "known_errors": "An initial-state shift can have the wrong sign beside a defect: in our first 450 or so defects, r²SCAN's hole added 0.4 to 1.0 eV at a hydroxyl, and took 0.3 to 1.0 eV from a metal with trapped electrons, 0.2 ± 0.1 from a hydride's metal and 0.1 ± 0.2 from an O beside a vacancy. Beside a charged defect that was alone, with no free carriers, the shifts would be roughly 0.2 eV higher for each positive charge and lower for each negative one, which can be 100% of them, and that isn't added. The few drawn atoms leave the zero of the shifts with a hole unsure by about 0.04 eV, or 8% of a shift of 0.5 eV. In five defects' cells, a cutoff of 600 eV or four k-points moved r²SCAN's shifts by at most 0.01 eV, or 2% of their mean size. Between gases, such shifts were within about 5% of those of PySCF with all electrons, though each metal had only two or three gases. No larger cell was tried, and no second code has repeated a film.", "lab_check": "Against hydroxyls' measured O 1s shifts in eight crystalline hydroxides and oxyhydroxides, r²SCAN's were 14% (0.16 eV) off on average, mostly too small, which passes our bar of 25%. LAK's and HSE06's were 12% off. In amorphous InGaZnO₄, ZnGa₂O₄ and ZnAl₂O₄, seven separations of O 1s from a metal's line, less the same in that metal's own oxide, were 92% (0.23 eV) off in r²SCAN, which misses that bar, though the sources themselves scatter by 0.1 to 0.3 eV. The shifts of metal–metal bonds in GaSe and InSe had the right sign and were 33% too small, but are too few for a test. No shift at a vacancy or a hydride was checked.", "series": "XPS shifts: added H atoms in amorphous In–Zn oxide (In:Zn = 5:1)", "cell": {"name": "cell 2, site 136", "atoms_with_no_defect": "In60 Zn12 O102", "side_Å": 13.31, "film's_density_g/cm³": 6.63}, "charge": "+1", "hydrogen_is": "a hydroxyl", "atoms_within_4_Å_of_the_defect_or_described_below,_by_their_numbers_in_this_cell,_xyz_in_Å": "H 174: 0.00 0.00 0.00; O 101: -0.92 0.34 0.24; O 129: 1.45 -0.73 -0.28; Zn 70: 0.39 -1.42 -1.70; In 6: -0.26 2.51 0.27; In 12: -1.73 -1.65 0.86; Zn 64: 1.47 -1.90 1.33; In 50: 2.55 0.77 0.70; O 83: -0.77 -0.15 -2.76; O 116: 1.69 2.25 -0.62; O 124: -0.53 -2.79 -0.59; In 54: -2.47 0.43 -1.50; O 121: -1.22 2.28 -1.70; O 75: -0.27 -2.27 2.24; O 136: 0.65 2.29 2.18; O 79: 2.14 -0.44 2.39; O 118: -3.16 -1.48 -0.71; O 151: -3.09 -0.54 2.05; In 1: -0.16 1.79 -3.47", "atoms": [{"line": "O 1s of atom 101", "is": "a hydroxyl's O", "neighbours_(and_how_many_O_each_metal_has)": "In at 2.24 Å (6 O), In at 2.27 Å (6 O), In at 2.33 Å (6 O); H at 1.007 Å", "from_the_defect_Å": 1.01, "in_the_perfect_film": "In at 2.18 Å (6 O), In at 2.18 Å (6 O), In at 2.39 Å (6 O), In at 2.50 Å (6 O)", "moved_from_there_Å": 0.16, "initial-state_shift_in_r²SCAN_eV": 0.61, "of_which_the_change_from_the_perfect_film_eV": 0.98, "shift_with_the_hole_eV": {"r²SCAN": 1.2, "LAK": 1.35, "HSE06": 1.18}}, {"line": "Zn 2p of atom 64", "is": "the most changed metal within 4 Å", "neighbours": "O at 1.87, 1.93, 1.99 and 2.00 Å; nearest metal Zn at 2.92 Å", "from_the_defect_Å": 2.75, "in_the_perfect_film": "O at 1.86, 1.99, 1.99 and 2.05 Å; nearest metal Zn at 2.77 Å", "moved_from_there_Å": 0.34, "initial-state_shift_in_r²SCAN_eV": -0.39, "of_which_the_change_from_the_perfect_film_eV": -0.28, "shift_with_the_hole_eV": {"r²SCAN": -0.33, "LAK": -0.35, "HSE06": -0.33}}], "other_atoms_within_4_Å": {"columns": "the atom (and its neighbours), its distance from the defect in Å, its initial-state shift in r²SCAN, and the change in that from the perfect film, in eV", "rows": ["O 129 (InZn2) 1.65 -0.30 0.15", "Zn 70 (4 O) 2.25 0.20 0.23", "In 6 (6 O) 2.54 -0.05 0.12", "In 12 (6 O) 2.54 -0.48 0.13", "In 50 (5 O, was 6 O) 2.75 -0.11 -0.03", "O 83 (In3Zn) 2.87 0.37 0.13", "O 116 (In3Zn) 2.88 -0.06 0.07", "O 124 (InZn3) 2.91 -0.04 0.24", "In 54 (6 O) 2.92 0.11 0.11", "O 121 (In4) 3.10 0.09 0.04", "O 75 (In3Zn) 3.20 0.29 0.28", "O 136 (In3, was In4) 3.23 0.19 -0.24", "O 79 (In2Zn, was In3Zn) 3.23 -0.24 -0.42", "O 118 (In3Zn) 3.56 -0.05 0.10", "O 151 (In3Zn) 3.75 -0.27 0.00", "In 1 (5 O) 3.91 0.24 0.04"]}, "initial-state_shifts_in_r²SCAN_of_the_cell's_101_O_other_than_a_hydroxyl's": {"mean_change_from_the_perfect_film_of_the_10_within_4_Å_eV": 0.04, "greatest_eV": {"here": 0.66, "at_the_same_sites_in_the_perfect_film": 0.62}, "number_over_+0.8_eV": {"here": 0, "at_the_same_sites_in_the_perfect_film": 0}}, "rough_addition_to_the_shifts_beside_the_defect_if_it_were_alone,_with_no_background_or_free_carriers,_as_a_point_charge_in_the_film's_calculated_static_permittivity_eV": 0.16, "mean_seconds_for_one_hole_on_16_vCPUs,_with_the_last_two_starting_from_r²SCAN's_orbitals": {"the start in PBEsol": 222, "r²SCAN": 331, "LAK": 517, "HSE06": 2328}, "run_times": ["r²SCAN ground state, with core levels and field gradients, in VASP, 2 runs (174 to 175 atoms): 627 to 713 s each on 16 vCPUs (AMD EPYC, Intel Xeon).", "single points with a core hole in r²SCAN, then LAK, then HSE06, in VASP, 2 runs (175 atoms): 3,190 to 3,612 s each on 16 vCPUs (AMD EPYC, Intel Xeon).", "LAK ground state, with core levels and field gradients, in VASP (175 atoms): 421 s on 16 vCPUs (AMD EPYC).", "HSE06 ground state, with core levels and field gradients, in VASP (175 atoms): 2,775 s on 16 vCPUs (Intel Xeon)."]}